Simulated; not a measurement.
{"material": "amorphous SiO₂/largely crystalline HfO₂ with an oxide layer of 50% Mg and 50% W", "family": "dipole layers between amorphous silica and largely crystalline hafnia", "design": {"dopant": "Mg", "codopant": "W", "share": 50}, "added_cations_1e14_per_cm2": {"Mg": 3.63, "W": 3.63}, "method": "Learned potentials made this structure. NEP89 quenched the two films, and PET-MAD relaxed them, and then, with every mass set to 25 u, melted the middle of the stack at 5000 K, held it at 3200 K for 4.5 ps, cooled it to 1400 K in 9 ps and then to 100 K, and relaxed it. r²SCAN at 500 eV (PAW, Γ point, dipole correction) then relaxed it for up to 12 steps, towards 0.12 eV/Å. Atoms tagged 0 stayed where the potentials put them, and those tagged 2 moved as one body. The undoped stacks' and crystalline oxides' values were calculated beforehand in the DFT code, with the same PAW files. A threshold shift is the vacuum step of a blank, which is the same stack with a layer of HfO₂, less this stack's.", "check_against_measurements": "This method missed its check: for six elements, differences between mean shifts were 0.32 V off, where 0.25 was allowed and predicting no change gives 0.44. That supports a large change's direction, and not its size. The other quantities are unchecked. No measured shift was compared for W.", "limits": "There is no silicon channel, gate metal or fixed charge, and the layer was put at the interface by hand. The potentials have no explicit long-range electrostatics. PET-MAD's energies favour large dipoles more than r²SCAN's do, so it probably exaggerates differences between layers. The slab's free faces can set its gap. The melt's height is fixed by an assumed volume for each oxide, which the added thickness mostly repeats.", "note": "This is one small glass. Its step scatters from glass to glass by 0.6 to 1.2 V, depending on the layer, so only the mean of many is a prediction. A state's shares are as the DFT code divides it among the atoms, and another division would give other shares.", "zero_of_the_shifts": "The blank only adds HfO₂ to HfO₂, which should shift nothing, yet its vacuum step lies 0.26 ± 0.05 V from that of the stack with no layer, for an unknown cause. So the zero of these shifts is unsure by about that much, and those from the blank were mostly more negative than the measured ones. This layer's mean shift is negative from the blank and positive from the stack with no layer, so the calculation doesn't show which way it moves a threshold.", "threshold_shift_of_all_cells_V": {"mean": -0.218, "standard_error": 0.084, "cells": 128, "mean_from_the_stack_with_no_layer": 0.047}, "r2SCAN": {"vacuum_step_hafnia_less_silica_eV": -1.663, "slab_gap_eV": 2.501, "highest_filled_state_shares": {"Si": 0.02, "O": 0.95, "Hf": 0.01, "W": 0.01, "Mg": 0.02}, "lowest_empty_state_shares": {"Si": 0.02, "O": 0.38, "Hf": 0.01, "W": 0.59, "Mg": 0.0}, "threshold_shift_V": -0.358, "largest_force_left_eV_per_angstrom": 0.097, "dopants": {"Mg": {"effective_coordination_number": 4.27, "oxygen_bond_angstrom": 1.988, "share_of_its_oxygens_on_Si": 0.24, "share_of_its_oxygens_on_Hf": 0.65}, "W": {"effective_coordination_number": 4.77, "oxygen_bond_angstrom": 1.859, "share_of_its_oxygens_on_Si": 0.3, "share_of_its_oxygens_on_Hf": 0.45}}, "Si_O_Si_bridges": 41, "oxygens_on_one_Si": 14, "O_O_bonds": 0}, "structure_from_the_learned_potentials": {"cell_angstrom": [10.5, 10.5, 29.0], "elements": "Si O O Si O O Si O O O O O O O O O O O Si Si O Si O O O O Si Si O O Si O O Si Si O Si O Si Si O O O O Si Si O O O O O O O Si Si O O O Si Si Si O O Si O O O Si O O O Si O Hf Hf O Hf O O O Hf O O Hf O O O O O O Hf Hf Hf O O O O Hf O Hf Hf O O Hf Hf O O Hf O Hf Hf O Hf O Hf O Hf O O O O O Hf O O Hf O O O Hf O O O O O O O O O O O Hf O Hf W O O O O O W O Mg O O Mg Mg O O O O W O W O Mg O O", "tags": "110110010111001001101111011001000100010100000111100100100011011010001010111222122112212221121211222211121221122221121111221122121121211221221112111111111111111111111111", "positions_angstrom": [[5.164, 2.365, 13.032], [3.622, 6.839, 9.585], [6.627, 9.704, 5.301], [9.42, 2.209, 12.025], [7.413, 4.618, 12.571], [6.718, 4.893, 7.495], [4.509, 2.993, 8.208], [5.88, 2.95, 9.09], [7.6, 8.615, 7.593], [0.027, 1.049, 12.256], [6.132, 7.917, 9.564], [8.888, 8.646, 9.76], [5.556, 5.339, 5.158], [1.045, 4.351, 5.818], [4.048, 9.554, 9.666], [8.348, 3.036, 8.158], [1.243, 9.675, 5.432], [7.554, 4.876, 9.984], [0.647, 5.984, 10.909], [0.204, 8.68, 6.208], [4.608, 7.964, 11.704], [6.833, 0.553, 11.314], [2.413, 0.008, 12.205], [0.65, 7.336, 10.018], [4.457, 6.346, 7.277], [8.037, 1.58, 11.498], [4.589, 8.057, 10.104], [7.862, 9.688, 6.378], [9.864, 2.401, 6.121], [1.797, 6.035, 12.113], [4.021, 10.445, 8.318], [7.293, 3.114, 5.71], [2.915, 6.08, 5.185], [0.8, 3.15, 9.801], [3.371, 5.82, 8.34], [4.822, 3.277, 6.629], [7.117, 3.914, 8.739], [9.918, 3.031, 10.679], [1.555, 5.878, 6.074], [8.012, 5.591, 11.38], [3.652, 4.265, 8.758], [3.831, 10.454, 5.197], [1.917, 5.953, 7.655], [3.85, 1.557, 8.407], [6.113, 4.17, 6.156], [1.24, 0.571, 11.269], [6.898, 10.382, 9.808], [9.637, 5.737, 11.442], [5.495, 1.42, 11.737], [1.891, 1.73, 6.05], [5.171, 9.845, 7.336], [1.698, 1.921, 10.409], [8.015, 0.734, 6.866], [0.844, 2.901, 6.555], [8.36, 7.18, 15.522], [9.223, 9.119, 5.7], [2.683, 10.059, 7.482], [0.941, 3.118, 8.168], [10.497, 8.72, 9.423], [7.369, 8.907, 9.192], [2.395, 0.167, 5.995], [9.557, 0.541, 16.855], [6.938, 9.843, 12.377], [8.362, 2.306, 6.687], [0.672, 9.968, 10.207], [4.749, 7.971, 5.278], [0.517, 7.113, 5.817], [4.431, 6.442, 5.663], [7.348, 6.976, 11.84], [0.293, 8.938, 7.815], [1.234, 4.69, 10.117], [5.069, 9.499, 5.737], [9.563, 8.175, 15.357], [6.496, 8.999, 19.748], [6.171, 8.172, 12.913], [3.668, 9.046, 22.023], [4.785, 7.297, 22.312], [6.15, 0.294, 23.784], [8.364, 1.948, 18.563], [3.666, 5.551, 22.023], [4.783, 0.296, 22.309], [10.272, 3.749, 20.185], [5.182, 8.953, 18.235], [7.449, 9.04, 23.412], [3.668, 2.048, 22.021], [7.56, 7.274, 19.724], [8.918, 5.543, 22.023], [6.194, 2.04, 21.825], [8.593, 0.29, 23.834], [6.447, 2.649, 13.999], [5.419, 8.81, 16.139], [2.2, 9.044, 23.416], [6.416, 5.621, 19.735], [3.344, 3.798, 23.835], [2.296, 7.255, 20.013], [5.208, 3.756, 20.14], [8.593, 3.788, 23.833], [4.783, 3.799, 22.309], [8.598, 7.292, 23.84], [7.445, 2.039, 23.41], [1.27, 2.127, 19.708], [1.751, 10.058, 15.202], [6.921, 7.878, 14.889], [2.198, 2.046, 23.411], [3.166, 10.355, 14.04], [0.902, 3.797, 23.785], [8.92, 9.04, 22.023], [1.207, 8.974, 19.718], [2.795, 2.005, 18.26], [10.037, 7.292, 22.315], [10.033, 3.791, 22.31], [0.949, 9.035, 21.832], [7.448, 5.541, 23.412], [10.277, 9.011, 18.211], [3.801, 0.251, 18.499], [3.349, 7.299, 23.842], [3.729, 7.242, 18.536], [2.57, 5.535, 18.21], [8.637, 3.69, 16.333], [5.384, 1.962, 18.11], [6.196, 9.038, 21.828], [6.156, 7.292, 23.786], [3.817, 3.823, 18.444], [4.451, 0.1, 16.374], [6.152, 3.795, 23.784], [2.197, 5.547, 23.415], [10.322, 7.243, 20.168], [0.944, 2.04, 21.827], [2.342, 3.809, 20.01], [6.56, 2.049, 19.677], [6.196, 5.542, 21.827], [4.076, 3.751, 16.488], [0.946, 5.54, 21.83], [5.054, 0.306, 20.139], [7.951, 6.749, 16.996], [3.344, 0.298, 23.834], [8.917, 2.039, 22.02], [7.593, 0.223, 19.991], [0.906, 7.291, 23.791], [0.902, 0.296, 23.785], [3.901, 5.89, 14.157], [1.098, 5.512, 19.726], [5.025, 7.296, 20.196], [10.034, 0.291, 22.31], [9.006, 0.064, 18.455], [9.165, 3.015, 13.427], [4.24, 7.339, 16.466], [1.976, 3.945, 13.979], [10.22, 0.355, 19.973], [4.138, 1.648, 14.089], [2.997, 4.909, 13.041], [7.672, 4.125, 19.143], [4.748, 5.481, 16.004], [0.218, 2.697, 17.953], [5.148, 5.584, 18.214], [0.156, 9.526, 16.067], [4.81, 2.046, 16.023], [6.428, 4.843, 15.196], [2.248, 0.272, 19.958], [8.696, 5.785, 14.579], [7.693, 9.389, 17.959], [9.243, 3.72, 18.021], [2.643, 9.012, 18.215], [7.814, 4.175, 14.331], [4.324, 3.704, 12.454], [9.117, 7.264, 18.477], [4.701, 9.029, 14.217], [10.067, 5.374, 18.204]]}, "structure_after_r2SCAN": {"cell_angstrom": [10.5, 10.5, 29.0], "elements": "Si O O Si O O Si O O O O O O O O O O O Si Si O Si O O O O Si Si O O Si O O Si Si O Si O Si Si O O O O Si Si O O O O O O O Si Si O O O Si Si Si O O Si O O O Si O O O Si O Hf Hf O Hf O O O Hf O O Hf O O O O O O Hf Hf Hf O O O O Hf O Hf Hf O O Hf Hf O O Hf O Hf Hf O Hf O Hf O Hf O O O O O Hf O O Hf O O O Hf O O O O O O O O O O O Hf O Hf W O O O O O W O Mg O O Mg Mg O O O O W O W O Mg O O", "tags": "110110010111001001101111011001000100010100000111100100100011011010001010111222122112212221121211222211121221122221121111221122121121211221221112111111111111111111111111", "positions_angstrom": [[5.09, 2.307, 12.808], [3.597, 6.837, 9.572], [6.627, 9.704, 5.301], [9.439, 2.097, 11.945], [7.436, 4.446, 12.403], [6.718, 4.893, 7.495], [4.509, 2.993, 8.208], [5.876, 2.962, 9.094], [7.6, 8.615, 7.593], [0.028, 0.927, 12.18], [6.13, 7.915, 9.574], [8.877, 8.613, 9.757], [5.556, 5.339, 5.158], [1.045, 4.351, 5.818], [4.045, 9.546, 9.657], [8.348, 3.036, 8.158], [1.243, 9.675, 5.432], [7.611, 4.897, 9.908], [0.671, 5.933, 10.864], [0.204, 8.68, 6.208], [4.582, 7.878, 11.662], [6.844, 0.538, 11.167], [2.446, -0.114, 12.127], [0.594, 7.218, 9.892], [4.457, 6.346, 7.277], [8.05, 1.553, 11.357], [4.571, 8.046, 10.075], [7.862, 9.688, 6.378], [9.864, 2.401, 6.121], [1.807, 6.141, 12.037], [4.021, 10.445, 8.318], [7.293, 3.114, 5.71], [2.915, 6.08, 5.185], [0.852, 3.075, 9.799], [3.371, 5.82, 8.34], [4.822, 3.277, 6.629], [7.117, 3.914, 8.739], [9.962, 2.962, 10.644], [1.555, 5.878, 6.074], [8.072, 5.506, 11.33], [3.652, 4.265, 8.758], [3.831, 10.454, 5.197], [1.917, 5.953, 7.655], [3.85, 1.557, 8.407], [6.113, 4.17, 6.156], [1.266, 0.463, 11.221], [6.9, 10.39, 9.664], [9.69, 5.627, 11.415], [5.484, 1.372, 11.536], [1.891, 1.73, 6.05], [5.171, 9.845, 7.336], [1.722, 1.811, 10.361], [8.015, 0.734, 6.866], [0.844, 2.901, 6.555], [8.376, 7.0, 15.234], [9.223, 9.119, 5.7], [2.683, 10.059, 7.482], [0.941, 3.118, 8.168], [10.478, 8.648, 9.396], [7.372, 8.888, 9.172], [2.395, 0.167, 5.995], [9.389, 0.368, 16.405], [6.982, 9.813, 12.202], [8.362, 2.306, 6.687], [0.696, 9.849, 10.189], [4.749, 7.971, 5.278], [0.517, 7.113, 5.817], [4.431, 6.442, 5.663], [7.419, 6.886, 11.777], [0.293, 8.938, 7.815], [1.344, 4.585, 10.209], [5.069, 9.499, 5.737], [9.615, 7.948, 15.071], [6.388, 8.82, 19.372], [6.227, 8.133, 12.725], [3.564, 8.856, 21.61], [4.681, 7.108, 21.899], [6.046, 0.105, 23.371], [8.29, 1.757, 18.209], [3.562, 5.362, 21.611], [4.679, 0.107, 21.896], [10.15, 3.541, 19.755], [5.007, 8.815, 17.949], [7.345, 8.85, 23.0], [3.564, 1.859, 21.609], [7.465, 7.124, 19.32], [8.814, 5.354, 21.611], [6.09, 1.851, 21.413], [8.489, 0.101, 23.422], [6.345, 2.539, 13.848], [5.557, 8.71, 15.919], [2.096, 8.855, 23.004], [6.33, 5.443, 19.339], [3.24, 3.609, 23.423], [2.199, 7.098, 19.615], [5.118, 3.575, 19.744], [8.489, 3.599, 23.421], [4.679, 3.61, 21.897], [8.494, 7.103, 23.428], [7.341, 1.85, 22.997], [1.193, 1.918, 19.306], [1.762, 9.968, 15.061], [6.988, 7.75, 14.625], [2.093, 1.857, 22.999], [3.224, 10.228, 13.949], [0.797, 3.608, 23.373], [8.816, 8.85, 21.61], [1.086, 8.811, 19.306], [2.717, 1.829, 17.881], [9.933, 7.102, 21.902], [9.929, 3.602, 21.898], [0.844, 8.846, 21.42], [7.344, 5.352, 23.0], [10.068, 8.836, 17.842], [3.696, 0.072, 18.092], [3.245, 7.11, 23.43], [3.64, 7.09, 18.132], [2.499, 5.376, 17.804], [8.562, 3.514, 16.066], [5.344, 1.838, 17.714], [6.092, 8.849, 21.416], [6.052, 7.103, 23.373], [3.735, 3.642, 18.046], [4.45, -0.019, 16.05], [6.047, 3.606, 23.371], [2.093, 5.358, 23.003], [10.236, 7.056, 19.766], [0.84, 1.851, 21.415], [2.234, 3.633, 19.604], [6.47, 1.87, 19.294], [6.091, 5.353, 21.415], [4.019, 3.596, 16.118], [0.842, 5.351, 21.417], [4.973, 0.18, 19.737], [7.894, 6.588, 16.695], [3.24, 0.109, 23.421], [8.813, 1.85, 21.607], [7.527, -0.009, 19.586], [0.802, 7.102, 23.378], [0.798, 0.107, 23.372], [3.873, 5.768, 13.948], [1.062, 5.35, 19.32], [4.93, 7.096, 19.798], [9.93, 0.102, 21.898], [8.854, -0.126, 18.0], [9.154, 2.836, 13.369], [4.335, 7.235, 16.15], [1.924, 3.873, 13.698], [10.128, 0.185, 19.524], [4.053, 1.578, 13.829], [2.962, 4.853, 12.798], [7.611, 3.951, 18.815], [4.727, 5.348, 15.726], [0.151, 2.46, 17.563], [5.066, 5.402, 17.836], [0.107, 9.382, 15.709], [4.916, 1.955, 15.661], [6.418, 4.749, 15.002], [2.166, 0.077, 19.578], [8.725, 5.604, 14.338], [7.415, 9.339, 17.409], [9.217, 3.526, 17.747], [2.487, 8.838, 17.794], [7.794, 4.019, 14.178], [4.301, 3.648, 12.201], [9.065, 7.018, 18.141], [4.819, 8.96, 14.041], [10.04, 5.19, 17.813]]}, "run_times": ["melt and quench of 2 cells with the learned potential PET-MAD, 64 runs (168 atoms): 2,163 to 6,279 s each on 4 vCPUs (AMD EPYC, Intel Xeon).", "r²SCAN relaxation, 128 runs (168 atoms): 108 to 1,215 s each on 16 vCPUs (AMD EPYC, Intel Xeon).", "HSE06 single point, 4 runs (168 atoms): 489 to 774 s each on 16 vCPUs (AMD EPYC)."]}